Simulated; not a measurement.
{"formula": "CaMg2Bi2", "space_group": "P-3m1", "property": "refractive index and optical absorption", "method": {"name": "r²SCAN with spin–orbit coupling, by independent particles, with the shift that would give HSE06's gap without the coupling, and without excitons, local fields or phonons", "program": "dft", "known_error": "In our tests it missed 15 measured gaps of compounds of Tl, Pb or Bi by 0.4 eV on average, mostly too low, and eight refractive indices were 4% too high."}, "notes": ["Each transition is smeared by 0.1 eV, which limits how well an onset is placed.", "The remaining notes are on the crystal's structure and ground state.", "The ground state's two gaps alone don't show whether spin–orbit coupling has inverted the bands.", "Without spin–orbit coupling, the gap in r²SCAN+rVV10 of a compound of Pb, Bi or Po can be far wider than the real one, as it is in PbTe and Bi₂Te₃.", "With spin–orbit coupling a gap in r²SCAN+rVV10 is usually too narrow, unless the bands are inverted, so it needn't be nearer the real one than the gap without."], "caution": "Some of these results are doubtful; see the notes after them.", "values": {"refractive_index_at_long_wavelengths": 3.47, "electronic_permittivity": 12.0, "refractive_index_at_589_nm": 4.35, "refractive_index_at_589_nm_by_polarisation": {"across c": 4.3, "along c": 4.45}, "birefringence_at_long_wavelengths": 0.105, "birefringence_at_589_nm": 0.148, "abbe_number": null, "onset_of_direct_absorption_at_1_per_μm_eV": 0.82, "onset_above_band_gap_eV": 0.28, "onset_of_direct_absorption_at_10_per_μm_eV": 1.89, "direct_absorption_at_589_nm_per_μm": 18, "efficiency_of_an_ideal_solar_cell_0.5_μm_thick_by_direct_absorption_percent": 13.5}, "structure": {"cell": {"a": 4.735, "c": 7.652}, "sites": [["Ca", "1a", 0, 0, 0], ["Mg", "2d", "1/3", "2/3", 0.3715], ["Bi", "2d", "1/3", "2/3", 0.7591]], "relaxed_in": "r²SCAN+rVV10", "starting_structure": "a measured one from the Crystallography Open Database"}, "ground_state": {"method": "r²SCAN+rVV10", "program": "dft", "energy_above_hull_meV_per_atom": 0, "magnetic_order": "none"}, "notes_on_the_results": {"notes": ["Every transition is moved down by 0.07 eV, which without the coupling would make the least direct gap 1.12 eV, as in HSE06. The coupling narrows r²SCAN's least direct gap by 0.54 eV, to 0.64 eV, which the shift makes 0.57 eV. It narrows r²SCAN's band gap by 0.58 eV, and the same change turns the 1.12 eV in HSE06 into 0.54 eV.", "Some polarisation reaches 1 per μm at 0.79 eV, and at 0.87 eV all of them do, a spread of 0.09 eV. By axis, it is first reached at 0.87 eV across c and 0.79 eV along c.", "Up to 8 eV, the mean ε₂, smoothed, has a peak of 19 at 3.1 eV.", "Light of 589 nm lies above the direct gap, so the index there is the real part of a complex one, which we haven't tested and which can change fast with the wavelength. The mean index rises by 0.1554 from 656 to 486 nm, for an Abbe number of 21.5, which doesn't count, since the crystal absorbs at or near those wavelengths.", "Sunlight (AM1.5G) offers 65.5 mA/cm² above the band gap of 0.54 eV, of which a film 500 nm thick on a mirror, with no reflection at its front, absorbs 54.1. With only the radiative loss of a perfect absorber with that gap, a film's efficiency would be 13.5%.", "Without the coupling, by the same functional and shift, absorption would reach 1 per μm at 1.31 eV, which is 0.19 eV above its band gap of 1.12 eV; the spread between polarisations would be 0.14 eV; at 589 nm the absorption would be 6.9 per μm and the index 4.21; a film's efficiency would be 27.5%."]}, "run_times": {"this_property": ["r²SCAN single point, 2 runs (5 atoms): 2 s (75 k-points) and 6 s (288 k-points) on 4 vCPUs (AMD EPYC).", "r²SCAN single point with band energies, 2 runs (5 atoms, 75 k-points): 5 s (bands at 25 k-points) and 9 s (bands at 68 k-points) on 4 vCPUs.", "HSE06 single point (5 atoms, 144 k-points): 30 s on 16 vCPUs (AMD EPYC).", "r²SCAN+SOC single point with band energies (5 atoms, 75 k-points, with a search for the band edges): 66 s on 16 vCPUs (AMD EPYC).", "r²SCAN+SOC ground state and band symmetries (5 atoms, 144 k-points): 9 s on 16 vCPUs (AMD EPYC).", "r²SCAN+SOC single point with independent-particle optics (5 atoms, 196 k-points, 5,292-point k-mesh for the optics, 64 empty bands): 3.9 min on 16 vCPUs (AMD EPYC).", "r²SCAN single point with independent-particle optics (5 atoms, 196 k-points, 5,292-point k-mesh for the optics, 32 empty bands): 39 s on 16 vCPUs (AMD EPYC).", "r²SCAN single point with independent-particle optics (5 atoms, 144 k-points, 32 empty bands): 4.0 min on 4 vCPUs (Intel Xeon).", "Together these used 2.0 vCPU-hours."]}}